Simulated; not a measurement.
{"material": "amorphous SiO₂/largely crystalline HfO₂ with an oxide layer of 75% Ta and 25% Ba", "family": "dipole layers between amorphous silica and largely crystalline hafnia", "design": {"dopant": "Ta", "codopant": "Ba", "share": 25}, "added_cations_1e14_per_cm2": {"Ba": 1.81, "Ta": 5.44}, "method": "Learned potentials made this structure. NEP89 quenched the two films, and PET-MAD relaxed them, and then, with every mass set to 25 u, melted the middle of the stack at 5000 K, held it at 3200 K for 4.5 ps, cooled it to 1400 K in 9 ps and then to 100 K, and relaxed it. r²SCAN at 500 eV (PAW, Γ point, dipole correction) then relaxed it for up to 12 steps, towards 0.12 eV/Å. Atoms tagged 0 stayed where the potentials put them, and those tagged 2 moved as one body. The undoped stacks' and crystalline oxides' values were calculated beforehand in the DFT code, with the same PAW files. A threshold shift is the vacuum step of a blank, which is the same stack with a layer of HfO₂, less this stack's.", "check_against_measurements": "This method missed its check: for six elements, differences between mean shifts were 0.32 V off, where 0.25 was allowed and predicting no change gives 0.44. That supports a large change's direction, and not its size. The other quantities are unchecked. No measured shift was compared for Ba.", "limits": "There is no silicon channel, gate metal or fixed charge, and the layer was put at the interface by hand. The potentials have no explicit long-range electrostatics. PET-MAD's energies favour large dipoles more than r²SCAN's do, so it probably exaggerates differences between layers. The slab's free faces can set its gap. The melt's height is fixed by an assumed volume for each oxide, which the added thickness mostly repeats.", "note": "This is one small glass. Its step scatters from glass to glass by 0.6 to 1.2 V, depending on the layer, so only the mean of many is a prediction. A state's shares are as the DFT code divides it among the atoms, and another division would give other shares.", "zero_of_the_shifts": "The blank only adds HfO₂ to HfO₂, which should shift nothing, yet its vacuum step lies 0.26 ± 0.05 V from that of the stack with no layer, for an unknown cause. So the zero of these shifts is unsure by about that much, and those from the blank were mostly more negative than the measured ones.", "threshold_shift_of_all_cells_V": {"mean": -0.51, "standard_error": 0.082, "cells": 127, "mean_from_the_stack_with_no_layer": -0.246}, "r2SCAN": {"vacuum_step_hafnia_less_silica_eV": -1.108, "slab_gap_eV": 4.06, "highest_filled_state_shares": {"O": 0.95, "Si": 0.01, "Hf": 0.03, "Ta": 0.0, "Ba": 0.01}, "lowest_empty_state_shares": {"O": 0.36, "Si": 0.01, "Hf": 0.08, "Ta": 0.55, "Ba": 0.01}, "threshold_shift_V": -0.582, "largest_force_left_eV_per_angstrom": 0.064, "dopants": {"Ba": {"effective_coordination_number": 6.5, "oxygen_bond_angstrom": 2.804, "share_of_its_oxygens_on_Si": 0.29, "share_of_its_oxygens_on_Hf": 0.64}, "Ta": {"effective_coordination_number": 5.27, "oxygen_bond_angstrom": 1.949, "share_of_its_oxygens_on_Si": 0.26, "share_of_its_oxygens_on_Hf": 0.56}}, "Si_O_Si_bridges": 43, "oxygens_on_one_Si": 9, "O_O_bonds": 0}, "structure_from_the_learned_potentials": {"cell_angstrom": [10.5, 10.5, 30.0], "elements": "O O O O O O O O O Si O O Si Si O Si Si Si O O O O O O O Si O O O O O Si O O O O O O O O O O Si Si Si O Si O O O Si O O O Si Si O O Si Si Si O Si O Si Si O O Si O Si Si O Hf O O O O O O O Hf Hf O O O Hf Hf O Hf O O O Hf Hf O Hf O O O Hf O O O O O O Hf O O O O Hf O O Hf O Hf Hf O O O O Hf O Hf O O O O O Hf O Hf Hf O Hf Hf O Hf O Hf O O O O O O O Ta Ba O O O Ta Ta O Ta O Ta O O O Ba O O O Ta O", "tags": "1001000100101011101011011101100011011110001100100000001011101111101100002221211212211121211222111111121212112122211111221221121112222212212221221111111111111111111111111", "positions_angstrom": [[3.362, 10.17, 9.797], [7.977, 2.748, 7.019], [0.426, 9.484, 7.601], [2.234, 0.31, 13.096], [2.584, 2.646, 5.892], [4.185, 0.449, 6.353], [9.515, 9.741, 5.415], [1.694, 5.697, 10.085], [2.039, 4.202, 7.918], [7.746, 1.691, 8.215], [10.332, 10.07, 12.361], [6.371, 1.012, 7.758], [2.511, 0.997, 9.633], [0.568, 9.525, 5.975], [7.047, 3.02, 14.837], [5.326, 5.103, 9.846], [0.968, 6.047, 11.435], [9.56, 9.828, 8.389], [5.91, 6.289, 10.782], [1.297, 8.131, 5.478], [8.563, 5.938, 10.356], [6.045, 10.371, 10.389], [8.597, 4.931, 5.778], [8.106, 8.756, 11.986], [7.335, 2.172, 9.707], [4.262, 2.721, 11.61], [0.085, 3.268, 6.39], [8.318, 1.346, 16.599], [4.053, 6.322, 12.788], [8.351, 9.051, 7.634], [9.152, 0.88, 8.219], [5.559, 10.349, 7.011], [3.428, 2.804, 13.008], [10.387, 4.95, 11.827], [2.138, 6.81, 7.653], [3.343, 2.157, 10.384], [9.514, 9.468, 9.95], [5.66, 1.913, 11.854], [3.03, 7.384, 15.049], [9.245, 4.48, 8.361], [2.243, 1.184, 8.044], [7.773, 6.522, 7.729], [8.783, 5.316, 11.839], [5.046, 7.163, 11.838], [9.147, 3.828, 6.853], [1.614, 5.299, 5.595], [7.535, 4.346, 14.012], [8.038, 7.598, 5.392], [1.598, 0.23, 5.642], [6.657, 4.666, 8.988], [1.607, 3.85, 6.399], [4.051, 5.562, 8.911], [10.165, 6.702, 6.758], [6.602, 9.758, 5.871], [6.771, 1.223, 10.908], [1.216, 6.734, 6.318], [1.149, 0.798, 10.49], [8.532, 6.512, 12.881], [4.811, 9.502, 9.812], [2.69, 1.112, 6.474], [7.611, 7.814, 13.185], [6.341, 5.383, 14.255], [9.013, 9.915, 11.427], [4.482, 8.284, 10.822], [0.981, 0.704, 12.112], [8.066, 5.465, 8.909], [4.745, 4.102, 10.954], [8.164, 0.777, 11.602], [8.619, 6.443, 6.356], [5.19, 9.317, 8.243], [2.451, 5.576, 8.666], [8.099, 9.102, 6.022], [5.603, 4.011, 22.791], [4.133, 7.512, 24.178], [2.837, 2.265, 24.553], [6.001, 9.763, 17.104], [5.28, 9.261, 24.604], [7.512, 5.753, 20.806], [5.418, 2.363, 17.156], [8.132, 4.013, 22.601], [6.97, 0.662, 19.131], [6.719, 5.761, 23.082], [1.468, 2.264, 23.078], [4.422, 8.013, 18.707], [7.289, 7.996, 18.632], [4.471, 0.643, 18.942], [1.47, 9.263, 23.076], [0.769, 5.805, 18.951], [0.031, 2.261, 24.605], [3.13, 0.536, 20.552], [7.179, 3.31, 18.774], [2.838, 9.266, 24.551], [2.836, 5.768, 24.552], [4.133, 0.511, 24.181], [8.251, 3.902, 20.429], [1.754, 0.619, 19.117], [3.22, 4.141, 20.504], [3.019, 1.866, 15.853], [0.458, 5.604, 16.876], [4.331, 2.278, 20.858], [5.74, 9.393, 19.2], [2.883, 7.513, 22.594], [1.791, 9.256, 20.915], [5.278, 5.761, 24.603], [1.204, 3.619, 14.901], [8.087, 5.764, 24.557], [6.912, 2.316, 20.992], [3.586, 3.377, 17.069], [0.353, 4.014, 22.792], [6.998, 9.236, 20.921], [0.354, 7.514, 22.791], [0.031, 9.263, 24.604], [9.384, 7.513, 24.184], [2.06, 3.911, 18.62], [1.758, 2.402, 20.935], [7.215, 8.402, 16.582], [8.476, 4.198, 16.89], [0.591, 9.194, 19.268], [4.132, 4.011, 24.182], [8.133, 0.513, 22.599], [9.892, 7.227, 19.277], [8.089, 2.265, 24.558], [8.134, 7.512, 22.599], [0.504, 2.328, 19.297], [9.497, 2.197, 20.692], [6.72, 2.263, 23.083], [1.884, 7.545, 18.921], [9.523, 9.3, 20.621], [0.132, 2.523, 17.195], [2.882, 0.514, 22.595], [5.605, 0.513, 22.791], [9.385, 0.512, 24.182], [0.354, 0.513, 22.787], [1.468, 5.765, 23.078], [3.355, 7.58, 20.381], [5.279, 2.262, 24.608], [6.721, 9.263, 23.081], [8.423, 0.492, 20.487], [5.607, 7.512, 22.79], [9.383, 4.012, 24.185], [8.088, 9.266, 24.556], [8.246, 7.613, 20.388], [2.88, 4.013, 22.597], [0.03, 5.763, 24.606], [4.521, 3.737, 18.895], [7.84, 4.121, 12.382], [3.979, 4.833, 15.866], [0.911, 9.548, 17.256], [6.004, 7.808, 12.988], [5.632, 2.175, 19.398], [3.519, 9.408, 16.575], [4.338, 9.37, 20.809], [7.99, 8.252, 14.652], [1.158, 7.328, 12.237], [7.256, 2.788, 16.711], [4.522, 6.318, 14.757], [9.108, 4.588, 14.546], [10.24, 4.127, 16.05], [9.005, 9.418, 16.545], [2.023, 2.036, 14.173], [9.823, 0.547, 18.793], [0.568, 0.76, 15.167], [1.648, 5.613, 20.813], [0.495, 8.297, 14.469], [5.591, 7.382, 15.861], [9.964, 4.296, 19.439], [4.234, 5.821, 20.659], [10.108, 0.408, 16.742], [0.633, 2.146, 12.753]]}, "structure_after_r2SCAN": {"cell_angstrom": [10.5, 10.5, 30.0], "elements": "O O O O O O O O O Si O O Si Si O Si Si Si O O O O O O O Si O O O O O Si O O O O O O O O O O Si Si Si O Si O O O Si O O O Si Si O O Si Si Si O Si O Si Si O O Si O Si Si O Hf O O O O O O O Hf Hf O O O Hf Hf O Hf O O O Hf Hf O Hf O O O Hf O O O O O O Hf O O O O Hf O O Hf O Hf Hf O O O O Hf O Hf O O O O O Hf O Hf Hf O Hf Hf O Hf O Hf O O O O O O O Ta Ba O O O Ta Ta O Ta O Ta O O O Ba O O O Ta O", "tags": "1001000100101011101011011101100011011110001100100000001011101111101100002221211212211121211222111111121212112122211111221221121112222212212221221111111111111111111111111", "positions_angstrom": [[3.512, 10.343, 9.85], [7.977, 2.748, 7.019], [0.426, 9.484, 7.601], [2.364, 0.443, 13.084], [2.584, 2.646, 5.892], [4.185, 0.449, 6.353], [9.515, 9.741, 5.415], [1.746, 5.768, 10.092], [2.039, 4.202, 7.918], [7.746, 1.691, 8.215], [10.433, 10.174, 12.373], [6.371, 1.012, 7.758], [2.58, 1.106, 9.63], [0.568, 9.525, 5.975], [7.297, 3.187, 14.839], [5.352, 5.173, 9.832], [1.079, 6.095, 11.474], [9.56, 9.828, 8.389], [5.944, 6.413, 10.696], [1.297, 8.131, 5.478], [8.59, 5.993, 10.318], [6.214, 10.374, 10.344], [8.597, 4.931, 5.778], [8.151, 8.91, 11.987], [7.355, 2.225, 9.685], [4.344, 2.8, 11.556], [0.085, 3.268, 6.39], [8.607, 1.578, 16.598], [4.21, 6.389, 12.803], [8.351, 9.051, 7.634], [9.152, 0.88, 8.219], [5.559, 10.349, 7.011], [3.544, 2.916, 12.956], [10.458, 5.018, 11.778], [2.138, 6.81, 7.653], [3.393, 2.335, 10.305], [9.585, 9.513, 9.96], [5.689, 1.907, 11.799], [3.29, 7.636, 15.016], [9.245, 4.48, 8.361], [2.243, 1.184, 8.044], [7.773, 6.522, 7.729], [8.873, 5.417, 11.799], [5.15, 7.254, 11.83], [9.147, 3.828, 6.853], [1.614, 5.299, 5.595], [7.752, 4.527, 14.03], [8.038, 7.598, 5.392], [1.598, 0.23, 5.642], [6.657, 4.666, 8.988], [1.607, 3.85, 6.399], [4.051, 5.562, 8.911], [10.165, 6.702, 6.758], [6.602, 9.758, 5.871], [6.854, 1.26, 10.894], [1.216, 6.734, 6.318], [1.241, 0.889, 10.508], [8.679, 6.653, 12.798], [4.904, 9.576, 9.826], [2.69, 1.112, 6.474], [7.752, 7.923, 13.176], [6.586, 5.58, 14.314], [9.117, 10.022, 11.433], [4.547, 8.412, 10.887], [1.088, 0.816, 12.132], [8.066, 5.465, 8.909], [4.872, 4.198, 10.999], [8.274, 0.895, 11.582], [8.619, 6.443, 6.356], [5.19, 9.317, 8.243], [2.451, 5.576, 8.666], [8.099, 9.102, 6.022], [5.992, 4.354, 22.739], [4.523, 7.854, 24.126], [3.227, 2.608, 24.501], [6.316, 10.052, 17.044], [5.669, 9.604, 24.552], [7.865, 6.089, 20.77], [5.696, 2.62, 17.136], [8.522, 4.356, 22.549], [7.302, 0.994, 19.082], [7.109, 6.104, 23.03], [1.858, 2.607, 23.026], [4.772, 8.32, 18.668], [7.626, 8.306, 18.589], [4.798, 0.957, 18.907], [1.86, 9.606, 23.024], [1.117, 6.112, 18.87], [0.42, 2.604, 24.553], [3.467, 0.849, 20.495], [7.472, 3.649, 18.734], [3.228, 9.609, 24.499], [3.226, 6.11, 24.5], [4.522, 0.854, 24.129], [8.586, 4.241, 20.366], [2.089, 0.948, 19.048], [3.564, 4.469, 20.456], [3.251, 2.123, 15.806], [0.72, 5.898, 16.792], [4.682, 2.592, 20.849], [6.074, 9.717, 19.156], [3.272, 7.856, 22.542], [2.154, 9.591, 20.86], [5.667, 6.104, 24.552], [1.396, 3.853, 14.794], [8.477, 6.107, 24.505], [7.266, 2.647, 20.944], [3.87, 3.601, 17.034], [0.742, 4.357, 22.74], [7.359, 9.568, 20.863], [0.743, 7.856, 22.739], [0.421, 9.606, 24.552], [9.773, 7.856, 24.132], [2.364, 4.212, 18.558], [2.109, 2.734, 20.874], [7.473, 8.643, 16.547], [8.738, 4.453, 16.829], [0.929, 9.47, 19.242], [4.521, 4.353, 24.13], [8.523, 0.856, 22.547], [10.246, 7.54, 19.242], [8.479, 2.608, 24.506], [8.524, 7.855, 22.547], [0.846, 2.643, 19.239], [9.829, 2.526, 20.605], [7.11, 2.606, 23.032], [2.232, 7.848, 18.867], [9.876, 9.618, 20.593], [0.412, 2.818, 17.147], [3.272, 0.856, 22.543], [5.994, 0.856, 22.739], [9.775, 0.854, 24.13], [0.744, 0.856, 22.735], [1.858, 6.107, 23.026], [3.71, 7.887, 20.328], [5.669, 2.605, 24.556], [7.11, 9.605, 23.029], [8.763, 0.811, 20.434], [5.996, 7.855, 22.738], [9.772, 4.355, 24.133], [8.478, 9.608, 24.504], [8.598, 7.94, 20.337], [3.27, 4.356, 22.545], [0.42, 6.106, 24.554], [4.826, 4.035, 18.853], [7.939, 4.248, 12.396], [4.213, 5.083, 15.869], [1.194, 9.794, 17.229], [6.13, 7.869, 13.0], [5.95, 2.495, 19.382], [3.836, 9.694, 16.482], [4.697, 9.694, 20.768], [8.201, 8.363, 14.621], [1.312, 7.342, 12.313], [7.538, 3.018, 16.71], [4.77, 6.552, 14.752], [9.338, 4.804, 14.492], [10.498, 4.391, 15.997], [9.289, 9.635, 16.443], [2.171, 2.207, 14.156], [10.144, 0.824, 18.751], [0.818, 0.993, 15.16], [2.01, 5.941, 20.74], [0.7, 8.407, 14.539], [5.834, 7.637, 15.857], [10.291, 4.647, 19.39], [4.595, 6.137, 20.612], [10.362, 0.632, 16.73], [0.743, 2.266, 12.752]]}, "run_times": ["melt and quench of 2 cells with the learned potential PET-MAD, 64 runs (169 atoms): 2,035 to 5,130 s each on 4 vCPUs (AMD EPYC, Intel Xeon).", "r²SCAN relaxation, 128 runs (169 atoms): 124 to 1,449 s each on 16 vCPUs (AMD EPYC, Intel Xeon).", "HSE06 single point, 4 runs (169 atoms): 440 to 736 s each on 16 vCPUs (AMD EPYC, Intel Xeon)."]}